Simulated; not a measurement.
{"material": "amorphous Si₄O₅N₂", "defect": "Mo in place of Si", "method": "These results are calculated by density functional theory, in the hybrid HSE06 unless a key names another functional. The film is modelled by 6 periodic cells, with no surface, which were chosen from 32 for a low energy, a wide gap and few dangling bonds. First learned NEP potentials quenched them from the melt at about 4 K/ps and a chosen density, with springs against gas molecules, and the learned PET-MAD-S 1.6 annealed those. r²SCAN then aged each by keeping whichever of over 100 local disturbances lowered it, and r²SCAN+rVV10 relaxed it to zero stress. Plain r²SCAN then relaxed its atoms once more. Each site is a random Si atom of a cell. The film only relaxes about the defect, and isn't melted or annealed with it, so an impurity that was there during growth may be bonded otherwise. Our plane-wave PAW DFT code relaxed each charge at fixed volume and spin, first in r²SCAN (500 eV) from distorted starts and from the neighbouring charges' structures, and then in HSE06 (450 eV) from the best of those, at the k-point (¼, ¼, ¼), with Γ too for the band edges. Spin–orbit coupling and zero-point motion are left out. Charged cells have Kumagai and Oba's correction, and vertical levels that of Gake et al., both in our own code, with the film's dielectric constants from perturbation theory in r²SCAN, at Γ in one to three of its cells.", "known_error": "In our tests, mostly on vacancies, H and main-group guests in oxides and nitrides, a site's thermodynamic level in HSE06 moved by 0.05 eV in VASP at the same structures (root mean square), by 0.2 in a cell four times as large, and by 0.2 with 60% more starts, which moved a mean of six sites by 0.1. Most hardly moved, and a few by 1 eV or more. Those starts moved HSE06's vertical levels by 0.4 eV, and formation energies in both HSE06 and r²SCAN by 0.2, apart from two sites in Si₃N₄. Where we compared them, HSE06's gaps of such cells lay from about 1.5 eV under measured ones (SiO₂ and AlN) to about 1 over (Nb₂O₅), so whether a level near an edge is in a real film's gap isn't settled.", "check_against_measurements": "We found no measured level of an identified defect in an amorphous nitride. In HSE06, eleven vertical levels in amorphous oxides were 0.9 eV from measured absorption, photoemission and detrapping energies (root mean square), which misses our bar of 0.6, though an absorption also has the attraction that these leave out. The error in a change was 1.2 eV, against 2.1 for predicting none. HSE06's thermodynamic levels in two silicate glasses failed against redox potentials in melts: under 80% of pairs were in order, and changes were worse than predicting none. A melt compensates each charge and these cells don't, and the errors follow the defect's charge, by about 1 eV for each unit.", "warnings": ["Some of these results are doubtful; see the notes after them."], "definitions": "A level is the Fermi level at which two relaxed charges are equal in energy, whatever barrier lies between them. A vertical level keeps the atoms of its first charge, and has no attraction between electron and hole. Each method's edges are its own highest filled and lowest empty levels of the same cell with nothing added. They can be tail states, and they and the film's own traps can lie on the miscoordinated atoms that a fast quench leaves. U is the level at which a charge gains an electron less that at which it loses one. It is given only at sites where every carrier is on or beside the defect, and the spin on the Mo changes in both steps with no bond between anions made or broken, so its mean needn't be the difference of the mean levels. A carrier counts as spread if under about half of it lies in a sphere of 15 atoms' volume. So small a cell can't hold a shallow, hydrogen-like state. A state with no unpaired electron is spin-restricted. Each method has its own state of each charge, which is the lowest that it found, except that one with a spread carrier has to be 0.7 eV lower to count, and one with a carrier trapped elsewhere 0.5 eV. Charges that weren't tried can be lower, as the film itself can trap further carriers. A bond is any contact within 0.45 Å of the covalent radii's sum that no third atom bridges at over 80°. Formation energies have the Fermi level at the method's own valence edge, and exchange atoms with bcc Mo and Si. They leave out what the glass itself gained, where undoing the defect shows a gain. If the Mo held all the change, its formal valence would be the charge plus 4. An atom's spin or share is that in its Voronoi cell.", "charges_tried": ["+2", "+1", "0", "−1"], "site": "4 of 6", "place_angstrom": [2.67, 10.72, 10.69], "bonds_of_the_Si_that_was_there_in_r2scan": "O at 1.63, O at 1.66, N at 1.73, N at 1.74 Å", "the_host_cells_atoms_by_number_of_bonds_in_r2scan": {"N": {"3": 20}, "O": {"2": 50}, "Si": {"4": 40}}, "structure_before_relaxing_made_from_the_r2scan_host": {"lattice_angstrom": [[11.634, 0.081, 0.13], [0.072, 10.887, 0.218], [0.131, 0.229, 11.407]], "positions_angstrom": {"N1": [5.5, 7.4, 11.11], "N2": [5.78, 10.94, 4.86], "N3": [0.69, 7.97, 0.64], "N4": [2.12, 9.98, 9.23], "N5": [9.8, 7.62, 12.07], "N6": [10.91, 5.09, 2.33], "N7": [3.94, 0.5, 9.6], "N8": [4.57, 8.75, 9.26], "N9": [9.28, 4.69, 0.34], "N10": [4.95, 4.87, 10.03], "N11": [6.13, 4.45, 7.3], "N12": [11.59, 7.49, 3.46], "N13": [0.51, 0.34, 4.69], "N14": [11.84, 6.14, 11.01], "N15": [1.89, 5.86, 1.93], "N16": [-0.2, 3.01, 0.3], "N17": [7.74, 4.02, 9.64], "N18": [2.92, 6.78, 10.64], "N19": [6.68, 0.52, 10.71], "N20": [10.61, 3.16, 5.19], "O21": [3.92, 6.02, 3.93], "O22": [7.98, 4.08, 4.97], "O23": [8.92, 4.46, 7.3], "O24": [6.73, 4.95, 0.52], "O25": [9.63, 2.28, 8.35], "O26": [8.79, 9.92, 0.2], "O27": [10.57, 6.12, 5.68], "O28": [1.85, 9.17, 4.85], "O29": [2.54, 2.8, 7.56], "O30": [9.46, 2.97, 2.76], "O31": [3.2, 11.35, 3.69], "O32": [6.92, 0.56, 2.13], "O33": [2.06, 4.56, 9.42], "O34": [8.93, 7.74, 4.4], "O35": [6.54, 7.03, 8.44], "O36": [5.43, 2.13, 3.46], "O37": [8.08, 1.61, 4.38], "O38": [3.67, 5.8, 7.96], "O39": [4.35, 5.2, 1.32], "O40": [0.36, 2.37, 2.86], "O41": [11.3, 8.68, 9.73], "O42": [5.16, 6.63, 6.15], "O43": [5.59, 2.44, 9.02], "O44": [0.9, 9.08, 7.18], "O45": [1.57, 0.88, 11.17], "O46": [10.46, 4.46, 9.43], "O47": [3.73, 4.32, 5.83], "O48": [0.88, 5.04, 4.41], "O49": [5.04, 1.81, 0.3], "O50": [1.63, 2.74, 5.1], "O51": [3.3, 9.46, 11.58], "O52": [7.85, 8.63, 2.26], "O53": [4.09, 7.69, 2.33], "O54": [0.49, 4.34, 7.08], "O55": [3.92, 1.74, 5.64], "O56": [10.64, 1.11, 10.55], "O57": [4.25, 10.2, 7.05], "O58": [8.82, 10.91, 9.17], "O59": [4.41, 8.71, 4.84], "O60": [7.68, 6.39, 6.2], "O61": [1.29, 9.88, 2.48], "O62": [11.31, 11.01, 8.44], "O63": [7.36, 8.97, 9.81], "O64": [6.49, 8.84, 6.5], "O65": [10.79, 8.93, 5.56], "O66": [0.68, 2.49, 9.22], "O67": [7.64, 2.49, 0.63], "O68": [10.43, 9.51, 2.14], "O69": [8.31, 6.04, 2.57], "O70": [6.32, 7.25, 3.83], "Si71": [7.95, 4.17, 11.35], "Si72": [6.58, 1.28, 0.72], "Si73": [6.5, 7.27, 6.83], "Si74": [11.42, 4.7, 5.72], "Si75": [4.72, 7.48, 3.86], "Si76": [5.26, 1.36, 10.18], "Si77": [3.51, 6.12, 2.35], "Si78": [9.15, 8.89, 1.35], "Si79": [1.83, 10.48, 3.87], "Si80": [2.94, 2.93, 6.01], "Si81": [4.4, 1.12, 4.25], "Si82": [6.09, 8.05, 9.62], "Si83": [3.78, 10.1, 8.61], "Si84": [0.57, 9.61, 8.66], "Si85": [5.26, 9.67, 5.84], "Si86": [7.92, 10.36, 10.37], "Si87": [3.96, 8.17, 10.79], "Si88": [9.54, 5.86, 1.53], "Si89": [7.63, 4.78, 6.4], "Si90": [11.87, 8.76, 2.27], "Si91": [5.44, 5.73, 11.47], "Si92": [0.53, 9.64, 5.71], "Si93": [7.81, 7.39, 3.3], "Si94": [6.11, 3.98, 9.0], "Si95": [10.92, 4.71, 10.96], "Si96": [0.54, 5.82, 3.02], "Si97": [-0.7, 3.27, 1.98], "Si98": [10.08, 0.9, 9.03], "Si99": [10.47, 7.53, 4.8], "Si100": [3.39, 5.48, 9.53], "Si101": [0.36, 1.9, 10.71], "Si102": [11.21, 7.77, 11.09], "Si103": [0.3, 2.05, 4.48], "Si104": [6.72, 1.08, 3.67], "Si105": [1.36, 3.61, 8.29], "Si106": [9.04, 2.97, 4.35], "Si107": [9.17, 3.78, 8.72], "Si108": [1.47, 6.44, 0.34], "Si109": [4.63, 5.24, 6.79], "Mo110": [2.67, 10.72, 10.69]}}, "gap_in_hse06_ev": 5.61, "gap_in_r2scan_ev": 4.63, "levels": [{"charges": "+2/+1", "above_valence_edge_in_hse06_ev": -0.51, "below_conduction_edge_in_hse06_ev": 6.12, "above_valence_edge_in_r2scan_ev": -0.99, "notes_on_hse06": ["Here it lies below the valence edge, so charge +2 is at best metastable."]}, {"charges": "+1/0", "above_valence_edge_in_hse06_ev": 2.01, "below_conduction_edge_in_hse06_ev": 3.6, "above_valence_edge_in_r2scan_ev": 1.52}, {"charges": "0/−1", "above_valence_edge_in_hse06_ev": 4.13, "below_conduction_edge_in_hse06_ev": 1.48, "above_valence_edge_in_r2scan_ev": 3.5}], "vertical_levels": [{"from_charge": "+2", "to_charge": "+1", "above_valence_edge_in_hse06_ev": 1.96, "below_conduction_edge_in_hse06_ev": 3.64}, {"from_charge": "+1", "to_charge": "0", "above_valence_edge_in_hse06_ev": 2.82, "below_conduction_edge_in_hse06_ev": 2.78}, {"from_charge": "0", "to_charge": "+1", "above_valence_edge_in_hse06_ev": 0.95, "below_conduction_edge_in_hse06_ev": 4.66}, {"from_charge": "0", "to_charge": "−1", "above_valence_edge_in_hse06_ev": 4.94, "below_conduction_edge_in_hse06_ev": 0.67}, {"from_charge": "−1", "to_charge": "0", "above_valence_edge_in_hse06_ev": 2.89, "below_conduction_edge_in_hse06_ev": 2.71}], "u_by_charge_in_hse06_ev": {"+1": 2.52, "0": 2.12}, "states_in_hse06": [{"charge": "+2", "unpaired_electrons": 0, "formation_energy_in_r2scan_ev": 2.63, "correction_included_in_hse06_ev": 1.66, "bonds_of_the_added_Mo": "N at 1.67, O at 1.83, O at 1.85, N at 1.95 Å", "other_minima": [{"uncorrected_energy_over_this_in_hse06_ev": 0.28, "unpaired_electrons": 2, "carriers": "some trapped elsewhere in the film"}], "unpaired_electrons_tried_in_either_method": [0, 2], "starts": {"HSE06": 2, "r²SCAN": 14}, "largest_force_ev_per_angstrom": 0.045, "relaxed_positions_of_atoms_that_moved_over_0.15_angstrom": {"N1": [5.59, 7.19, 11.07], "N4": [1.64, 9.99, 9.71], "N8": [4.73, 8.7, 9.34], "N16": [-0.33, 3.11, 0.3], "N19": [6.57, 0.37, 10.76], "O24": [6.62, 4.68, 0.66], "O41": [11.1, 8.6, 9.68], "O44": [1.08, 9.34, 7.3], "O45": [1.48, 1.16, 11.36], "O51": [3.52, 9.29, 11.65], "O57": [4.52, 10.23, 7.07], "O58": [8.67, 10.96, 9.23], "O62": [11.08, 10.99, 8.41], "O63": [7.47, 8.84, 9.93], "O65": [10.94, 8.86, 5.74], "O67": [7.75, 2.35, 0.48], "Si82": [6.25, 7.87, 9.65], "Si83": [4.35, 10.12, 8.61], "Si84": [0.28, 9.6, 8.66], "Si85": [5.41, 9.64, 5.74], "Si87": [4.1, 8.0, 10.82], "Si91": [5.4, 5.52, 11.5], "Si98": [9.94, 0.95, 9.05], "Si101": [0.21, 2.03, 10.71], "Mo110": [2.57, 10.69, 10.91]}}, {"charge": "+1", "unpaired_electrons": 1, "carriers": "on or beside the defect", "lowest_of_the_charges_tried_at_fermi_levels": "below 2.01 eV", "formation_energy_in_r2scan_ev": 1.64, "correction_included_in_hse06_ev": 0.49, "bonds_of_the_added_Mo": "O at 1.83, O at 1.84, N at 1.89, N at 1.91 Å", "atoms_with_most_spin": [{"atom": "Mo110", "spin": 0.86}], "unpaired_electrons_tried_in_either_method": [1], "starts": {"HSE06": 1, "r²SCAN": 10}, "largest_force_ev_per_angstrom": 0.023, "relaxed_positions_of_atoms_that_moved_over_0.15_angstrom": {"N1": [5.61, 7.22, 11.06], "N16": [-0.29, 3.14, 0.31], "O24": [6.64, 4.69, 0.63], "O44": [0.95, 9.24, 7.18], "O45": [1.37, 1.06, 11.28], "O51": [3.51, 9.21, 11.73], "O56": [10.49, 1.25, 10.57], "O67": [7.78, 2.37, 0.55], "Si87": [4.1, 7.99, 10.79], "Si91": [5.43, 5.56, 11.48], "Si101": [0.19, 2.05, 10.71], "Mo110": [2.61, 10.62, 10.98]}}, {"charge": "0", "unpaired_electrons": 2, "carriers": "on or beside the defect", "lowest_of_the_charges_tried_at_fermi_levels": "above 2.01 eV and below 4.13 eV", "formation_energy_in_r2scan_ev": 3.16, "bonds_of_the_added_Mo": "O at 1.90, O at 1.91, N at 1.94, N at 2.02 Å", "atoms_with_most_spin": [{"atom": "Mo110", "spin": 1.64}], "other_minima": [{"uncorrected_energy_over_this_in_hse06_ev": 0.06, "unpaired_electrons": 0}], "unpaired_electrons_tried_in_either_method": [0, 2], "starts": {"HSE06": 2, "r²SCAN": 12}, "largest_force_ev_per_angstrom": 0.033, "relaxed_positions_of_atoms_that_moved_over_0.15_angstrom": {"N1": [5.6, 7.22, 11.06], "N9": [9.2, 4.81, 0.3], "N16": [-0.32, 3.16, 0.32], "O24": [6.63, 4.7, 0.62], "O45": [1.3, 1.1, 11.37], "O51": [3.54, 9.19, 11.73], "O56": [10.42, 1.31, 10.58], "O62": [11.39, 11.11, 8.62], "O63": [7.46, 8.87, 9.88], "O67": [7.78, 2.4, 0.56], "Si87": [4.07, 8.01, 10.77], "Si91": [5.42, 5.57, 11.47], "Si101": [0.16, 2.04, 10.75], "Mo110": [2.71, 10.75, 11.02]}}, {"charge": "−1", "unpaired_electrons": 3, "carriers": "on or beside the defect", "lowest_of_the_charges_tried_at_fermi_levels": "above 4.13 eV", "formation_energy_in_r2scan_ev": 6.66, "correction_included_in_hse06_ev": 0.22, "bonds_of_the_added_Mo": "O at 1.99, O at 2.00, N at 2.09, N at 2.10 Å", "atoms_with_most_spin": [{"atom": "Mo110", "spin": 2.45}, {"atom": "O45", "spin": 0.12, "from_the_added_atom_angstrom": 2.0, "bonds": "Si at 1.56, Mo at 2.00 Å"}, {"atom": "O51", "spin": 0.12, "from_the_added_atom_angstrom": 2.0, "bonds": "Si at 1.56, Mo at 1.99 Å"}], "other_minima": [{"uncorrected_energy_over_this_in_hse06_ev": 0.09, "unpaired_electrons": 1}], "unpaired_electrons_tried_in_either_method": [1, 3], "starts": {"HSE06": 2, "r²SCAN": 15}, "largest_force_ev_per_angstrom": 0.015, "relaxed_positions_of_atoms_that_moved_over_0.15_angstrom": {"N1": [5.66, 7.15, 11.04], "N4": [2.21, 9.69, 9.28], "N8": [4.73, 8.65, 9.31], "N9": [9.17, 4.85, 0.29], "N10": [4.9, 4.7, 10.03], "N16": [-0.37, 3.2, 0.29], "O24": [6.6, 4.6, 0.66], "O29": [2.39, 2.71, 7.52], "O35": [6.68, 6.97, 8.4], "O44": [0.82, 9.22, 7.16], "O45": [1.52, 1.39, 11.4], "O46": [10.38, 4.6, 9.4], "O51": [3.58, 9.0, 11.78], "O53": [4.14, 7.68, 2.5], "O57": [4.33, 10.17, 7.18], "O59": [4.38, 8.66, 4.98], "O62": [11.44, 11.1, 8.61], "O63": [7.51, 8.85, 9.89], "O66": [0.49, 2.6, 9.22], "O67": [7.84, 2.35, 0.53], "Si75": [4.72, 7.41, 4.02], "Si82": [6.23, 7.93, 9.63], "Si83": [3.83, 10.01, 8.77], "Si87": [4.13, 7.95, 10.76], "Si91": [5.42, 5.53, 11.49], "Si95": [10.83, 4.87, 10.93], "Si101": [0.27, 2.09, 10.77], "Mo110": [2.51, 10.56, 11.16]}}], "notes_on_the_results": {"warnings": ["HSE06 often shares a hole between two O in silica, as at five of our six sites of Al there, where spin resonance finds it on one."]}}